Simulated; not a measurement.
{"material": "Zn₀.₆₂₅Cd₀.₃₇₅Se/AlAs on Hg₀.₃₇₅Mg₀.₆₂₅S(110)", "family": "junctions between semiconductors of different families", "design": {"substrate": "Hg0.375Mg0.625S", "face": "110", "first": "Zn0.625Cd0.375Se", "second": "AlAs"}, "junction": "Zn₀.₆₂₅Cd₀.₃₇₅Se/AlAs on Hg₀.₃₇₅Mg₀.₆₂₅S(110)", "substrate": "Hg0.375Mg0.625S", "face": "110", "method": "VASP. Each layer is strained to the substrate's lattice and relaxed in r²SCAN+rVV10. Its band edges are HSE06's, plus the shift that spin–orbit coupling gives the valence edge in r²SCAN. A superlattice of the two, relaxed in r²SCAN, lines them up. An alloy's conduction edge is the centre of its lowest unfolded valley. Its valence edge comes from the centre of its cell's three top levels, split again by the standard three-band formula, with its parents' calculated splitting under this strain and the cell's own strength of spin–orbit coupling.", "check_against_measurements": {"summary": "Against 14 measured junctions between families, the barrier for holes missed by 0.38 eV on average and by up to 0.75. Ten have germanium or its tin alloy as one side, six of them from one laboratory, and all ten steps came out too large in size. Only two join a III–V to a II–VI, and both came out about 0.2 eV too small. The other two, with silicon and copper chloride, came out 0.6 eV too small, and silicon-rich layers were left out of these rules after that was seen. Ten were measured on (001), where the offset depends on the interface's make-up, and all were calculated on (110). Barriers for electrons missed by 0.34 on average, their changes were no better than predicting none, and the gaps weren't scored.", "properties": {"barrier for holes": {"bar": "missed, with values 0.38 eV off on average against a bar of 0.34, though its error in a change is 0.17 where predicting no change has 0.49", "least_change_taken_as_resolved": "0.65 eV"}}, "failed": {"barrier for electrons": "an error in a change of 0.34 eV, against a bar of 0.17 and 0.33 for predicting no change"}}, "limits": "The atoms are at rest and the interfaces abrupt. Each layer is taken as coherent and uniform, whether or not it could be grown so. This method's gaps are mostly too small, by up to about 0.3 eV in cubic III–V compounds, 0.5 in cubic II–VI ones and 0.9 in ZnO, so it can close a narrow gap that is really open. Real interfaces between families mix and dope each other, which is left out. Against the centre of the top levels in cells of 256 atoms, in r²SCAN without spin–orbit coupling, an alloy's valence edge was mostly within 0.04 eV, but up to 0.12 too low in alloys of very unlike anions, whose highest, partly localised level lay up to 0.18 above it. The small cell also mixes the valleys, so the conduction edge can lie 0.3 eV above the cell's lowest level, and is then uncertain by about 0.1.", "definition": "A barrier is the step in energy that a carrier meets in passing from the first layer into the second, as the mean of the superlattice's two interfaces. For electrons it is the second layer's conduction edge less the first's, and for holes the first layer's valence edge less the second's.", "barriers_eV": {"HSE06": {"electrons": 0.539, "holes": -0.5}, "HSE06 with spin–orbit coupling": {"electrons": 0.539, "holes": -0.454}}, "alignment_as_calculated": "of type II, with electrons in the first layer and holes in the second, whose edges lie 1.40 eV apart, though its smaller barrier is near enough to zero for the method's error to change the type", "first_layer": {"material": "Zn0.625Cd0.375Se", "cell": "one special quasirandom structure of 32 atoms", "unstrained_a_by_Vegards_law_A": 5.823, "mean_strain_in_plane_percent": -1.34, "strain_along_growth_axis_percent": 1.13, "mean_tensile_stress_in_plane_GPa": -1.3, "mean_bond_lengths_A": {"Cd–Se": 2.616, "Zn–Se": 2.45}, "band_gap_eV": {"HSE06": 1.953, "HSE06 with spin–orbit coupling": 1.849}, "HSE06_valleys_above_conduction_edge_eV": {"Γ": [0.0], "L": [1.57, 1.57, 1.38, 1.38], "X": [1.84, 1.84, 1.67], "Δ": [1.96, 1.96, 1.81]}, "splitting_of_top_two_valence_bands_from_its_parents_under_this_strain_eV": 0.081, "small_cells_own_highest_level_above_the_valence_edge_eV": 0.009, "structure_before_relaxing": {"cell_A": [[8.125, 0.0, 0.0], [0.0, 11.49, 0.0], [0.0, 0.0, 8.302]], "symbols": ["Zn", "Se", "Zn", "Se", "Zn", "Se", "Zn", "Se", "Zn", "Se", "Zn", "Se", "Cd", "Se", "Cd", "Se", "Zn", "Se", "Zn", "Se", "Cd", "Se", "Zn", "Se", "Cd", "Se", "Zn", "Se", "Cd", "Se", "Cd", "Se"], "positions_A": [[0.0, 0.0, 1.038], [0.0, 1.436, 3.113], [2.031, 2.872, 3.113], [2.031, 4.309, 1.038], [0.0, 0.0, 5.189], [0.0, 1.436, 7.264], [2.031, 2.872, 7.264], [2.031, 4.309, 5.189], [0.0, 5.745, 1.038], [0.0, 7.181, 3.113], [2.031, 8.618, 3.113], [2.031, 10.054, 1.038], [0.0, 5.745, 5.189], [0.0, 7.181, 7.264], [2.031, 8.618, 7.264], [2.031, 10.054, 5.189], [4.062, 0.0, 1.038], [4.062, 1.436, 3.113], [6.093, 2.872, 3.113], [6.093, 4.309, 1.038], [4.062, 0.0, 5.189], [4.062, 1.436, 7.264], [6.093, 2.872, 7.264], [6.093, 4.309, 5.189], [4.062, 5.745, 1.038], [4.062, 7.181, 3.113], [6.093, 8.618, 3.113], [6.093, 10.054, 1.038], [4.062, 5.745, 5.189], [4.062, 7.181, 7.264], [6.093, 8.618, 7.264], [6.093, 10.054, 5.189]]}, "structure_after_relaxing": {"cell_A": [[8.125, 0.0, 0.0], [0.0, 11.49, 0.0], [0.0, 0.0, 8.328]], "symbols": ["Zn", "Se", "Zn", "Se", "Zn", "Se", "Zn", "Se", "Zn", "Se", "Zn", "Se", "Cd", "Se", "Cd", "Se", "Zn", "Se", "Zn", "Se", "Cd", "Se", "Zn", "Se", "Cd", "Se", "Zn", "Se", "Cd", "Se", "Cd", "Se"], "positions_A": [[-0.0, 0.079, 1.076], [0.0, 1.427, 3.124], [1.993, 2.829, 3.094], [1.92, 4.181, 1.054], [0.0, 0.074, 5.169], [-0.0, 1.359, 7.288], [1.989, 2.804, 7.328], [2.028, 4.057, 5.205], [-0.0, 5.676, 1.08], [-0.0, 7.24, 2.983], [1.989, 8.694, 3.082], [2.03, 10.206, 1.155], [-0.0, 5.715, 5.136], [0.0, 7.026, 7.399], [1.981, 8.718, 7.331], [1.915, 10.075, 5.096], [4.062, 0.08, 1.078], [4.062, 1.548, 3.007], [6.132, 2.829, 3.094], [6.205, 4.181, 1.054], [4.062, 0.084, 5.18], [4.062, 1.486, 7.409], [6.135, 2.804, 7.328], [6.097, 4.057, 5.205], [4.062, 5.69, 1.096], [4.062, 7.381, 3.113], [6.136, 8.694, 3.082], [6.095, 10.206, 1.155], [4.062, 5.698, 5.133], [4.062, 7.167, 7.279], [6.144, 8.718, 7.331], [6.209, 10.075, 5.096]]}}, "second_layer": {"material": "AlAs", "cell": "four atoms", "unstrained_a_by_Vegards_law_A": 5.665, "mean_strain_in_plane_percent": 1.41, "strain_along_growth_axis_percent": -0.77, "mean_tensile_stress_in_plane_GPa": 2.2, "mean_bond_lengths_A": {"Al–As": 2.47}, "band_gap_eV": {"HSE06": 1.992, "HSE06 with spin–orbit coupling": 1.934}, "HSE06_valleys_above_conduction_edge_eV": {"X": [-0.0, -0.0, 0.03], "Δ": [0.14, 0.14, 0.17], "Γ": [0.6], "L": [0.62, 0.62, 0.81, 0.81]}, "r2SCAN_splitting_of_top_two_valence_bands_eV": 0.13, "structure_before_relaxing": {"cell_A": [[4.062, 0.0, 0.0], [0.0, 5.745, 0.0], [0.0, 0.0, 3.972]], "symbols": ["Al", "As", "Al", "As"], "positions_A": [[0.0, 0.0, 0.993], [0.0, 1.436, 2.979], [2.031, 2.872, 2.979], [2.031, 4.309, 0.993]]}, "structure_after_relaxing": {"cell_A": [[4.062, 0.0, 0.0], [0.0, 5.745, 0.0], [0.0, 0.0, 3.975]], "symbols": ["Al", "As", "Al", "As"], "positions_A": [[0.0, -0.008, 0.994], [-0.0, 1.445, 2.981], [2.031, 2.864, 2.981], [2.031, 4.317, 0.994]]}}, "superlattice_before_relaxing": {"cell_A": [[8.125, 0.0, 0.0], [0.0, 11.49, 0.0], [0.0, 0.0, 32.556]], "symbols": ["Zn", "Se", "Zn", "Se", "Zn", "Se", "Zn", "Se", "Zn", "Se", "Zn", "Se", "Cd", "Se", "Cd", "Se", "Zn", "Se", "Zn", "Se", "Cd", "Se", "Zn", "Se", "Cd", "Se", "Zn", "Se", "Cd", "Se", "Cd", "Se", "Zn", "Se", "Zn", "Se", "Zn", "Se", "Zn", "Se", "Zn", "Se", "Zn", "Se", "Cd", "Se", "Cd", "Se", "Zn", "Se", "Zn", "Se", "Cd", "Se", "Zn", "Se", "Cd", "Se", "Zn", "Se", "Cd", "Se", "Cd", "Se", "Al", "As", "Al", "As", "Al", "As", "Al", "As", "Al", "As", "Al", "As", "Al", "As", "Al", "As", "Al", "As", "Al", "As", "Al", "As", "Al", "As", "Al", "As", "Al", "As", "Al", "As", "Al", "As", "Al", "As", "Al", "As", "Al", "As", "Al", "As", "Al", "As", "Al", "As", "Al", "As", "Al", "As", "Al", "As", "Al", "As", "Al", "As", "Al", "As", "Al", "As", "Al", "As", "Al", "As", "Al", "As"], "positions_A": [[0.0, 0.079, 1.076], [0.0, 1.427, 3.124], [1.993, 2.829, 3.094], [1.92, 4.181, 1.054], [0.0, 0.074, 5.169], [0.0, 1.359, 7.288], [1.989, 2.804, 7.328], [2.028, 4.057, 5.205], [0.0, 5.676, 1.08], [0.0, 7.24, 2.983], [1.989, 8.694, 3.082], [2.03, 10.206, 1.155], [0.0, 5.715, 5.136], [0.0, 7.026, 7.399], [1.981, 8.718, 7.331], [1.915, 10.075, 5.096], [4.062, 0.08, 1.078], [4.062, 1.548, 3.007], [6.132, 2.829, 3.094], [6.205, 4.181, 1.054], [4.062, 0.084, 5.18], [4.062, 1.486, 7.409], [6.135, 2.804, 7.328], [6.097, 4.057, 5.205], [4.062, 5.69, 1.096], [4.062, 7.381, 3.113], [6.136, 8.694, 3.082], [6.095, 10.206, 1.155], [4.062, 5.698, 5.133], [4.062, 7.167, 7.279], [6.144, 8.718, 7.331], [6.209, 10.075, 5.096], [0.0, 0.079, 9.404], [0.0, 1.427, 11.452], [1.993, 2.829, 11.422], [1.92, 4.181, 9.382], [0.0, 0.074, 13.497], [0.0, 1.359, 15.616], [1.989, 2.804, 15.656], [2.028, 4.057, 13.533], [0.0, 5.676, 9.408], [0.0, 7.24, 11.31], [1.989, 8.694, 11.41], [2.03, 10.206, 9.482], [0.0, 5.715, 13.463], [0.0, 7.026, 15.727], [1.981, 8.718, 15.659], [1.915, 10.075, 13.423], [4.062, 0.08, 9.406], [4.062, 1.548, 11.335], [6.132, 2.829, 11.422], [6.205, 4.181, 9.382], [4.062, 0.084, 13.507], [4.062, 1.486, 15.737], [6.135, 2.804, 15.656], [6.097, 4.057, 13.533], [4.062, 5.69, 9.424], [4.062, 7.381, 11.441], [6.136, 8.694, 11.41], [6.095, 10.206, 9.482], [4.062, 5.698, 13.461], [4.062, 7.167, 15.607], [6.144, 8.718, 15.659], [6.209, 10.075, 13.423], [0.0, 11.482, 17.649], [0.0, 1.445, 19.637], [2.031, 2.864, 19.637], [2.031, 4.317, 17.649], [0.0, 11.482, 21.624], [0.0, 1.445, 23.612], [2.031, 2.864, 23.612], [2.031, 4.317, 21.624], [0.0, 11.482, 25.599], [0.0, 1.445, 27.587], [2.031, 2.864, 27.587], [2.031, 4.317, 25.599], [0.0, 11.482, 29.574], [0.0, 1.445, 31.562], [2.031, 2.864, 31.562], [2.031, 4.317, 29.574], [0.0, 5.737, 17.649], [0.0, 7.19, 19.637], [2.031, 8.609, 19.637], [2.031, 10.062, 17.649], [0.0, 5.737, 21.624], [0.0, 7.19, 23.612], [2.031, 8.609, 23.612], [2.031, 10.062, 21.624], [0.0, 5.737, 25.599], [0.0, 7.19, 27.587], [2.031, 8.609, 27.587], [2.031, 10.062, 25.599], [0.0, 5.737, 29.574], [0.0, 7.19, 31.562], [2.031, 8.609, 31.562], [2.031, 10.062, 29.574], [4.062, 11.482, 17.649], [4.062, 1.445, 19.637], [6.093, 2.864, 19.637], [6.093, 4.317, 17.649], [4.062, 11.482, 21.624], [4.062, 1.445, 23.612], [6.093, 2.864, 23.612], [6.093, 4.317, 21.624], [4.062, 11.482, 25.599], [4.062, 1.445, 27.587], [6.093, 2.864, 27.587], [6.093, 4.317, 25.599], [4.062, 11.482, 29.574], [4.062, 1.445, 31.562], [6.093, 2.864, 31.562], [6.093, 4.317, 29.574], [4.062, 5.737, 17.649], [4.062, 7.19, 19.637], [6.093, 8.609, 19.637], [6.093, 10.062, 17.649], [4.062, 5.737, 21.624], [4.062, 7.19, 23.612], [6.093, 8.609, 23.612], [6.093, 10.062, 21.624], [4.062, 5.737, 25.599], [4.062, 7.19, 27.587], [6.093, 8.609, 27.587], [6.093, 10.062, 25.599], [4.062, 5.737, 29.574], [4.062, 7.19, 31.562], [6.093, 8.609, 31.562], [6.093, 10.062, 29.574]]}, "superlattice_after_relaxing": {"cell_A": [[8.125, 0.0, 0.0], [0.0, 11.49, 0.0], [0.0, 0.0, 32.556]], "symbols": ["Zn", "Se", "Zn", "Se", "Zn", "Se", "Zn", "Se", "Zn", "Se", "Zn", "Se", "Cd", "Se", "Cd", "Se", "Zn", "Se", "Zn", "Se", "Cd", "Se", "Zn", "Se", "Cd", "Se", "Zn", "Se", "Cd", "Se", "Cd", "Se", "Zn", "Se", "Zn", "Se", "Zn", "Se", "Zn", "Se", "Zn", "Se", "Zn", "Se", "Cd", "Se", "Cd", "Se", "Zn", "Se", "Zn", "Se", "Cd", "Se", "Zn", "Se", "Cd", "Se", "Zn", "Se", "Cd", "Se", "Cd", "Se", "Al", "As", "Al", "As", "Al", "As", "Al", "As", "Al", "As", "Al", "As", "Al", "As", "Al", "As", "Al", "As", "Al", "As", "Al", "As", "Al", "As", "Al", "As", "Al", "As", "Al", "As", "Al", "As", "Al", "As", "Al", "As", "Al", "As", "Al", "As", "Al", "As", "Al", "As", "Al", "As", "Al", "As", "Al", "As", "Al", "As", "Al", "As", "Al", "As", "Al", "As", "Al", "As", "Al", "As", "Al", "As"], "positions_A": [[-0.0, 0.009, 0.949], [-0.0, 1.285, 3.067], [1.994, 2.699, 3.053], [1.925, 4.2, 1.081], [-0.0, -0.027, 5.139], [-0.0, 1.248, 7.271], [1.989, 2.699, 7.308], [2.026, 3.926, 5.168], [-0.0, 5.777, 0.927], [-0.0, 7.147, 2.984], [1.993, 8.586, 3.027], [2.031, 10.031, 1.018], [-0.0, 5.592, 5.108], [-0.0, 6.923, 7.361], [1.986, 8.613, 7.269], [1.92, 9.983, 5.034], [4.062, 0.008, 0.906], [4.062, 1.403, 2.925], [6.131, 2.699, 3.053], [6.2, 4.2, 1.081], [4.062, 0.001, 5.142], [4.062, 1.377, 7.39], [6.135, 2.699, 7.308], [6.098, 3.926, 5.168], [4.062, 5.783, 0.954], [4.062, 7.279, 3.131], [6.132, 8.586, 3.027], [6.094, 10.031, 1.018], [4.062, 5.569, 5.121], [4.062, 7.049, 7.265], [6.138, 8.613, 7.27], [6.204, 9.983, 5.034], [0.0, -0.04, 9.388], [0.0, 1.304, 11.441], [1.992, 2.713, 11.391], [1.918, 4.08, 9.359], [0.0, -0.047, 13.498], [0.0, 1.341, 15.602], [2.002, 2.853, 15.727], [2.029, 3.945, 13.499], [-0.0, 5.583, 9.38], [-0.0, 7.138, 11.289], [1.991, 8.59, 11.383], [2.031, 10.084, 9.442], [0.0, 5.593, 13.425], [0.0, 6.982, 15.668], [2.014, 8.692, 15.725], [1.919, 9.951, 13.412], [4.062, -0.036, 9.387], [4.062, 1.426, 11.323], [6.133, 2.713, 11.391], [6.206, 4.08, 9.359], [4.062, -0.032, 13.506], [4.062, 1.431, 15.727], [6.123, 2.853, 15.727], [6.096, 3.945, 13.499], [4.062, 5.594, 9.427], [4.062, 7.269, 11.462], [6.134, 8.59, 11.383], [6.093, 10.084, 9.442], [4.062, 5.583, 13.48], [4.062, 7.017, 15.685], [6.111, 8.692, 15.725], [6.205, 9.951, 13.412], [0.0, 11.578, 17.721], [0.0, 1.567, 19.673], [2.03, 2.97, 19.682], [2.026, 4.332, 17.651], [0.0, 11.566, 21.641], [0.0, 1.54, 23.625], [2.03, 2.963, 23.64], [2.03, 4.431, 21.661], [0.0, 11.587, 25.621], [0.0, 1.559, 27.6], [2.033, 2.971, 27.628], [2.031, 4.414, 25.632], [0.0, 11.592, 29.577], [-0.0, 1.488, 31.59], [2.015, 2.885, 31.572], [2.031, 4.414, 29.636], [0.0, 5.708, 17.719], [-0.0, 7.276, 19.626], [2.032, 8.7, 19.673], [2.033, 10.234, 17.772], [-0.0, 5.848, 21.644], [0.0, 7.292, 23.639], [2.03, 8.709, 23.657], [2.031, 10.144, 21.668], [0.0, 5.832, 25.62], [0.0, 7.283, 27.607], [2.032, 8.704, 27.618], [2.031, 10.166, 25.639], [0.0, 5.836, 29.599], [-0.0, 7.268, 31.583], [2.013, 8.677, 31.533], [2.025, 10.178, 29.595], [4.062, 11.586, 17.763], [4.062, 1.571, 19.707], [6.095, 2.97, 19.682], [6.099, 4.332, 17.651], [4.062, 11.566, 21.662], [4.062, 1.543, 23.638], [6.095, 2.963, 23.64], [6.095, 4.431, 21.661], [4.062, 11.585, 25.627], [4.062, 1.551, 27.607], [6.092, 2.971, 27.628], [6.093, 4.414, 25.632], [4.062, 11.592, 29.592], [4.062, 1.523, 31.584], [6.11, 2.885, 31.572], [6.094, 4.414, 29.636], [4.062, 5.707, 17.709], [4.062, 7.27, 19.622], [6.092, 8.7, 19.673], [6.092, 10.234, 17.772], [4.062, 5.846, 21.639], [4.062, 7.294, 23.627], [6.094, 8.709, 23.657], [6.093, 10.144, 21.668], [4.062, 5.832, 25.603], [4.062, 7.28, 27.583], [6.093, 8.704, 27.618], [6.094, 10.166, 25.639], [4.062, 5.837, 29.573], [4.062, 7.353, 31.477], [6.112, 8.677, 31.533], [6.1, 10.178, 29.595]]}, "run_times": ["r²SCAN+rVV10 relaxation of a strained layer in VASP, 2 runs (4 to 32 atoms): 109 to 1,922 s each on 16 vCPUs (AMD EPYC).", "r²SCAN and HSE06 levels of a strained layer in VASP, 2 runs (4 to 32 atoms): 58 to 3,113 s each on 16 vCPUs (AMD EPYC).", "r²SCAN levels of a strained layer, without and with spin–orbit coupling, in VASP, 2 runs (4 to 32 atoms): 30 to 1,331 s each on 16 vCPUs (AMD EPYC).", "r²SCAN relaxation of the superlattice in VASP (128 atoms): 2,386 s on 60 vCPUs (AMD EPYC)."]}